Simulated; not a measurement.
{"formula": "BaS", "space_group": "Pm-3m", "property": "spin–orbit splittings at the band edges", "method": {"name": "r²SCAN with spin–orbit coupling", "program": "dft", "known_error": "In our tests on 11 semiconductors with no atom heavier than tellurium, r²SCAN's split-off energies were typically 5% under the measured ones (in Carrier and Wei, arXiv:cond-mat/0403409), while its gaps are usually too narrow, and its spin splittings have had only one test against measurement (Sakano et al., arXiv:1205.3005)."}, "notes": ["The bands, and so the gap, were made self-consistent with spin–orbit coupling, with no atom moved.", "The crystal has an inversion, which with time reversal keeps every level twofold, so no band's spins are split.", "The remaining notes are on the crystal's structure and ground state.", "The gap in r²SCAN+rVV10 is typically 20 to 30% too narrow, by our tests."], "values": {"r²SCAN_gap_without_the_coupling_eV": 1.91, "r²SCAN_gap_with_the_coupling_eV": 1.9, "valence_top_at": "Γ", "conduction_bottom_at": "Γ", "valence_spin_splitting_meV": 0, "valence_spin_splitting_coefficient_α_eV_Å": 0, "conduction_spin_splitting_meV": 0, "conduction_spin_splitting_coefficient_α_eV_Å": 0}, "measured": ["Measured on BaS (Fm-3m): band gap 3.81 eV (an indirect gap, at an unstated temperature).", "Measured on BaS (Fm-3m): band gap 3.78 eV.", "Measured on BaS (Fm-3m): band gap 4.0 eV."], "structure": {"cell": {"a": 3.811}, "sites": [["Ba", "1a", 0, 0, 0], ["S", "1b", 0.5, 0.5, 0.5]], "relaxed_in": "r²SCAN+rVV10", "starting_structure": "a calculated one from the Materials Cloud three-dimensional crystals database, as copied in the data set Massive Atomic Diversity"}, "ground_state": {"method": "r²SCAN+rVV10", "program": "dft", "energy_above_hull_meV_per_atom": 158, "magnetic_order": "none"}, "notes_on_the_results": {"notes": ["Without the coupling, neither edge is a threefold level that lies clear of the other bands, so no split-off energy is given.", "The remaining notes are on the crystal's structure and ground state.", "The crystal lies 158 meV per atom above another structure of this formula, a measured one (COD 9008600) in space group Fm-3m."]}, "run_times": {"this_property": ["r²SCAN single point, 2 runs (2 atoms): 3 s (256 k-points) and 4 s (686 k-points) on 4 vCPUs (Intel Xeon 6975P-C).", "r²SCAN single point with band energies, 2 runs (2 atoms, 256 k-points): 4 s (bands at 20 k-points) and 5 s (bands at 72 k-points) on 4 vCPUs (Intel Xeon).", "r²SCAN+SOC single point with band energies (2 atoms, 256 k-points, with a search for the band edges over many further k-points): 5 s on 4 vCPUs (AMD EPYC).", "Together these used 84 vCPU-seconds."]}}